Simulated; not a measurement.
{"formula": "(NH4)2Mg3(SO4)3(OH)2·2H2O", "space_group": "Cmc2_1", "property": "spin–orbit splittings at the band edges", "method": {"name": "r²SCAN with spin–orbit coupling", "program": "dft", "known_error": "In our tests on 11 semiconductors with no atom heavier than tellurium, r²SCAN's split-off energies were typically 5% under the measured ones (in Carrier and Wei, arXiv:cond-mat/0403409), while its gaps are usually too narrow, and its spin splittings have had only one test against measurement (Sakano et al., arXiv:1205.3005)."}, "notes": ["The bands, and so the gap, were made self-consistent with spin–orbit coupling, with no atom moved.", "The remaining notes are on the crystal's structure and ground state.", "The gap in r²SCAN+rVV10 is typically 20 to 30% too narrow, by our tests."], "structure": {"cell": {"a": 17.955, "b": 7.447, "c": 9.773}, "sites": [["N", "8b", 0.1943, 0.0357, 0.0023], ["H", "4a", 0, 0.1958, 0.5068], ["H", "4a", 0, 0.473, 0.7565], ["H", "8b", 0.084, 0.1664, 0.7125], ["H", "8b", 0.1631, 0.2575, 0.7113], ["H", "8b", 0.1571, 0.0532, 0.5458], ["H", "8b", 0.219, 0.0207, 0.4177], ["H", "8b", 0.1677, 0.1528, 0.9777], ["H", "8b", 0.2354, 0.059, 0.0731], ["Mg", "4a", 0, 0.1984, 0.26], ["Mg", "8b", 0.085, 0.4602, 0.5432], ["S", "4a", 0, 0.1879, 0.939], ["S", "8b", 0.1725, 0.2994, 0.2694], ["O", "4a", 0, 0.0772, 0.8125], ["O", "4a", 0, 0.0707, 0.0606], ["O", "4a", 0, 0.3074, 0.4555], ["O", "4a", 0, 0.4531, 0.1753], ["O", "8b", 0.0672, 0.3026, 0.9363], ["O", "8b", 0.1136, 0.1605, 0.2592], ["O", "8b", 0.1189, 0.2325, 0.6549], ["O", "8b", 0.1605, 0.4091, 0.3931], ["O", "8b", 0.1711, 0.413, 0.1447], ["O", "8b", 0.2455, 0.209, 0.279]], "relaxed_in": "r²SCAN+rVV10", "starting_structure": "a measured one from the Crystallography Open Database"}, "values": {"r²SCAN_gap_without_the_coupling_eV": 6.01, "r²SCAN_gap_with_the_coupling_eV": 6.01, "valence_top_at": "Γ", "conduction_bottom_at": "Γ", "valence_spin_splitting_meV": 0, "valence_spin_splitting_coefficient_α_eV_Å": "under 0.05", "conduction_spin_splitting_meV": 0, "conduction_spin_splitting_coefficient_α_eV_Å": "under 0.05"}, "ground_state": {"method": "r²SCAN+rVV10", "program": "dft", "energy_above_hull_meV_per_atom": 0, "magnetic_order": "none"}, "notes_on_the_results": {"notes": ["Without the coupling, neither edge is a threefold level that lies clear of the other bands, so no split-off energy is given.", "Spins at the valence edge: the band's two branches lie within 1 meV of each other. Near Γ they have no splitting that is linear in k, or one with a coefficient under 0.05 eV Å.", "Spins at the conduction edge: the band's two branches lie within 1 meV of each other. Near Γ they have no splitting that is linear in k, or one with a coefficient under 0.05 eV Å."]}, "run_times": {"this_property": ["r²SCAN single point, 2 runs (76 atoms): 16 s (3×3×3 k-mesh) and 31 s (72 k-points) on 16 vCPUs (AMD EPYC).", "r²SCAN single point with band energies, 3 runs (76 atoms, 3×3×3 k-mesh): from 21 s (bands at 10 k-points) to 41 s (bands at 34 k-points) on 16 vCPUs (AMD EPYC), summing to 84 s.", "r²SCAN+SOC single point with band energies (76 atoms, 3×3×3 k-mesh, with a search for the band edges over many further k-points): 3.8 min on 16 vCPUs (AMD EPYC).", "Together these used 95 vCPU-minutes."]}}